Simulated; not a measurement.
{"formula": "NbFeAs", "space_group": "Pnma", "property": "electric field gradients and quadrupole couplings", "method": {"name": "r²SCAN", "program": "dft", "known_error": "In our tests on 74 crystals, none a known magnet or with a U, 83 quadrupole couplings lay typically 10% from the measured ones, but small ones can be far off, and in four salts with nearly degenerate d orbitals Fe's Mössbauer splittings were mostly 1.6 to 3 times too large."}, "notes": ["The gradients are for atoms at rest. Vzz is the tensor's principal value of largest size. A coupling is the size of eQVzz/h, for the isotope's tabulated quadrupole moment Q (Stone, IAEA, INDC(NDS)-0833, 2021).", "The remaining notes are on the crystal's structure and ground state.", "r²SCAN puts the magnetic metals Cr, Fe and Co too low in energy beside many of their compounds, so one that has been made can seem unstable, most of all where that element is among its competing phases.", "r²SCAN can give a metal moments that are too large, or that the real one lacks, and can choose the wrong order."], "caution": "Some of these results are doubtful; see the notes after them.", "values": {"sites": {"Nb": {"Vzz_1e21_V_per_m2": -3.33, "asymmetry": 0.33, "isotope": "93Nb", "quadrupole_coupling_size_MHz": 25.7, "highest_NQR_line_MHz": 4.25}, "Fe": {"Vzz_1e21_V_per_m2": -2.25, "asymmetry": 0.51}, "As": {"Vzz_1e21_V_per_m2": 4.69, "asymmetry": 0.27, "isotope": "75As", "quadrupole_coupling_size_MHz": 35.2, "highest_NQR_line_MHz": 17.8}}}, "structure": {"cell": {"a": 6.429, "b": 3.578, "c": 7.654}, "sites": [["Nb", "4c", 0.0412, 0.25, 0.1642], ["Fe", "4c", 0.1305, 0.25, 0.556], ["As", "4c", 0.2586, 0.25, 0.8618]], "relaxed_in": "r²SCAN", "starting_structure": "a calculated one from the Open Quantum Materials Database"}, "ground_state": {"method": "r²SCAN", "program": "dft", "energy_above_hull_meV_per_atom": 135, "magnetic_order": "antiferromagnetic"}, "notes_on_the_results": {"notes": ["By Löwdin's projections, As's p orbital along the axis of Vzz holds 1.26 electrons, and the two across it 1.28 each on average. These counts move charge from anions to cations, so they compare only between sites with like neighbours, and to about 0.03 electron. In our tests an imbalance of under 0.2 electron followed the gradient poorly.", "At Nb and Fe, a coarser mesh of k-points may change the gradient by up to a quarter, or by 0.04 × 10²¹ V/m² where it is small.", "The gradients are those of the magnetic state, whose order, uneven filling of the orbitals or slight distortion can give a site a gradient or an asymmetry that the structure's symmetry forbids. Where it makes a site's atoms differ, the largest is given. Vzz runs from +3.52 to +4.69 at As, from −3.33 to −3.00 at Nb and from −2.25 to −2.02 at Fe. An NQR line leaves out the hyperfine field of that order, which would split it.", "The remaining notes are on the crystal's structure and ground state.", "Another structure of this formula, one built by analogy with a form of NbFeSb, in space group F-43m, lies 56 meV per atom below the crystal.", "In its magnetic order, a distortion strains the crystal by up to 0.4% and shifts atoms by up to 0.02 Å, which is averaged out in the structure that is given."]}, "run_times": {"this_property": ["r²SCAN single point with electric field gradients, 2 runs (24 atoms, spin-polarised): 2.5 min (240 k-points) and 6.6 min (550 k-points) on 16 vCPUs (AMD EPYC).", "r²SCAN single point (24 atoms, 240 k-points, spin-polarised): 2.4 min on 16 vCPUs (AMD EPYC).", "Together these used 3.1 vCPU-hours."]}}